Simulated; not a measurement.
{"formula": "Cu5AlP", "space_group": "P4/mmm", "property": "optical response and colour of a metal", "method": {"name": "r²SCAN", "program": "dft", "known_error": "In our tests on 21 metals, its reflectance near 633 nm missed the measured one by 4 percentage points in the median, but by 19 to 28 in copper, TiN and AuAl₂, and in an earlier test by 38 in VN."}, "notes": ["The spectrum is that of independent particles, without local fields or spin–orbit coupling. The free electrons' damping isn't calculated, but taken as 0.1 eV. The transitions between bands are smeared by 0.1 eV, and their lifetimes, which would smooth peaks and dips, are left out.", "A reflectance is a flat surface's at normal incidence, and the colour is that of its mirror reflection in daylight. They and ε are means over polarisations. The film is free-standing and has that mean ε, and the sunlight is AM1.5G. The sphere is far smaller than the wavelength, and a value for a range is a mean over photon energy. The dip is the lowest clear local minimum from 390 to 750 nm, and its place is only rough.", "r²SCAN puts the filled d bands of Cu too high, so any transitions from them begin too low, in a true metal by some tenths of an eV.", "The lowest plasmon is taken as the first energy at which ε₁ rises through zero with an ε₂ under 2, or under 5 if that zero is sharp. The strongest peak of energy loss can lie far higher. Over 8 eV ε₁ often grazes zero, so the plasmon can be many eV wide, and another zero could have counted. Its energy hasn't been tested against measurement."], "structure": {"cell": {"a": 3.786, "c": 6.206}, "sites": [["Cu", "1a", 0, 0, 0], ["Cu", "4i", 0, 0.5, 0.2806], ["Al", "1c", 0.5, 0.5, 0], ["P", "1b", 0, 0, 0.5]], "relaxed_in": "r²SCAN", "starting_structure": "a calculated one from the Alexandria database"}, "values": {"unscreened_plasma_energy_of_free_electrons_eV": 6.46, "polarisation_of_plasmon_and_onset": "none, as they are those of the mean ε", "lowest_plasmon_eV": 16.76, "interband_onset_eV": null, "reflectance_percent": {"450 nm": 49, "550 nm": 54, "633 nm": 57, "650 nm": 57}, "permittivity_at_633_nm": {"ε1": -5.4, "ε2": 14}, "dip_in_reflectance": {"wavelength_nm": 490, "reflectance_percent": 45}, "interband_ε2": {"0.5 eV": 33, "0.75 eV": 37, "1 eV": 31, "1.25 eV": 21, "1.5 eV": 15, "2 eV": 14, "3 eV": 9.6, "5 eV": 7.3}, "plasmonic_quality_−ε1/ε2_at_633_nm": 0.38, "colour_CIELAB": {"L*": 78, "a*": 3, "b*": 7, "C*": 7}, "sunlight_absorbed_by_an_opaque_piece_percent": 35, "daylight_through_a_10_nm_film_percent": 34, "width_of_hyperbolic_range_eV": 0.0, "absorption_of_a_small_sphere_in_water_um2_per_um3": {"400 to 700 nm": 22, "700 to 1350 nm": 5.5}, "mean_interband_ε2_from_800_to_2500_nm": 28}, "ground_state": {"method": "r²SCAN", "program": "dft", "energy_above_hull_meV_per_atom": 94, "magnetic_order": "none"}, "notes_on_the_results": {"notes": ["The free electrons' plasma energy is 6.46 eV (6.4 across c and 6.5 along c). The mean ε₁ first rises through zero at 3.16 eV, but with an ε₂ of 10 that is too damped to count as a plasmon. The lowest zero that is sharp, or has little loss, is the plasmon at 16.76 eV.", "Up to 8 eV, the mean ε₂ of the transitions between bands has a local peak of 42 at 0.6 eV. It is already over 1 at 0.3 eV, the lowest energy that is looked at, so no onset is given. A clear window, in which it stays under 1 just above the plasmon, is looked for only where the plasmon lies under 5 eV.", "At 633 nm, depending on the polarisation, it reflects 54% across c and 63% along c, a contrast of 10 points by the unrounded values.", "The absorption of a small sphere of it in water has no strong, clear peak between 0.5 and 5 eV, but rises to 71 μm² per μm³ by 5 eV. The sphere's plasmon needs ε₁ near −3.5 and a small ε₂.", "From 2.96 eV to 3.82 eV, ε₁ is negative for one polarisation and positive for another, and that is the widest of several such stretches. But to count as hyperbolic it has to be larger in size than ε₂ in both, and no such range is 0.05 eV wide. Within that stretch it comes nearest at 3.44 eV, where ε is 3.4 + 11i across c and −3.4 + 11i along c."]}, "run_times": {"this_property": ["r²SCAN single point with independent-particle optics (7 atoms, 640 k-points, 320-point k-mesh for the optics, 82 bands, k·p interpolation between the k-points): 39 s on 4 vCPUs (AMD EPYC)."]}}